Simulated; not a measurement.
{"formula": "AgV2F12", "space_group": "P-1", "property": "refractive index and optical absorption", "method": {"name": "r²SCAN+rVV10 by independent particles, moved to HSE06's gap, without excitons, local fields, phonons or spin–orbit coupling", "program": "dft", "known_error": "We have no test on magnets, and in our tests on 54 other crystals with direct gaps over 1.2 eV, it missed the refractive index measured below the gap by 3% on average."}, "notes": ["The onsets share the error of HSE06's gap. We have no test on such magnets, and in our tests on 44 magnetic insulators of 3d metals HSE06 missed the measured gap by 0.7 eV on average.", "Coordinates of k are in the reciprocal axes of the conventional cell.", "The remaining notes are on the crystal's structure and ground state.", "Without a U, the gap in r²SCAN+rVV10 of a compound with moments on an open d shell can be several times too narrow.", "r²SCAN+rVV10 can choose the wrong magnetic order, or give one to a crystal that really has none."], "caution": "Some of these results are doubtful; see the notes after them.", "structure": {"cell": {"a": 4.873, "b": 5.241, "c": 8.583, "alpha": 75.7, "beta": 87.54, "gamma": 64.85}, "sites": [["Ag", "1a", 0, 0, 0], ["V", "2i", 0.2379, 0.5244, 0.7252], ["F", "2i", 0.1464, 0.2603, 0.2699], ["F", "2i", 0.1914, 0.2914, 0.6307], ["F", "2i", 0.213, 0.2792, 0.9258], ["F", "2i", 0.2841, 0.7528, 0.5564], ["F", "2i", 0.2956, 0.7362, 0.8612], ["F", "2i", 0.3637, 0.6854, 0.2349]], "relaxed_in": "r²SCAN+rVV10", "starting_structure": "a guess, made by putting other elements into another crystal's structure, and relaxing or resizing it with learned potentials"}, "values": {"refractive_index_at_long_wavelengths": 1.79, "electronic_permittivity": 3.2, "refractive_index_at_589_nm": 1.84, "refractive_index_at_589_nm_by_polarisation": {"at 30° from c": 1.76, "at 8° from b": 1.87, "at 37° from a": 1.89}, "birefringence_at_long_wavelengths": 0.112, "birefringence_at_589_nm": 0.128, "abbe_number": 19, "onset_of_direct_absorption_at_1_per_μm_eV": 3.19, "onset_above_band_gap_eV": 0.17, "onset_of_direct_absorption_at_10_per_μm_eV": 4.03, "direct_absorption_at_589_nm_per_μm": 0, "efficiency_of_an_ideal_solar_cell_0.5_μm_thick_by_direct_absorption_percent": 0.7}, "ground_state": {"method": "r²SCAN+rVV10", "program": "dft", "energy_above_hull_meV_per_atom": 0, "magnetic_order": "ferromagnetic", "kind_of_order_is_decided_in_this_method": false}, "notes_on_the_results": {"notes": ["Every transition is moved up by 1.81 eV, which makes the least direct gap 3.16 eV, as in HSE06. The band gap in HSE06 is 3.02 eV, and without a phonon or the flip of a spin nothing is absorbed between the two.", "The transition across r²SCAN+rVV10's least direct gap, at a point near k = (0.54, 0.21, 0.09), is forbidden or nearly so: its Kane energy 2|p|²/m is under 0.01 eV. No transition at that point up to 3.0 eV higher has a mean Kane energy of 1 eV.", "Some polarisation reaches 1 per μm at 3.16 eV, but from 3.33 to 3.92 eV none does, and only at 4.07 eV do they all. The first polarisation lies nearly perpendicular to the bc plane and the last at 38° from a, 26° apart. In between, the strongest absorption falls back to 0.00 per μm, at 3.48 eV.", "Up to 10 eV, the mean ε₂, smoothed, has 6 peaks, of which the lowest in energy and the most prominent are 1.6 at 4.2 eV, 1.9 at 5.2 eV, 6.9 at 6.4 eV and 2.2 at 7.8 eV.", "Sunlight (AM1.5G) offers 1.8 mA/cm² above the band gap of 3.02 eV, of which a film 500 nm thick on a mirror, with no reflection at its front, absorbs 0.3 by direct transitions. With only the radiative loss of a perfect absorber with that gap, a film's efficiency would be 0.7%. That is as uncertain as the absorption near the edge.", "The shift exceeds the gap that it corrects, so the strength of the absorption near the edge is uncertain. Where that absorption is strong, the index is uncertain too, even at long wavelengths. In a magnet one shift for all transitions is crude, and those within an ion's own shell, which colour many such crystals, are missing. Local fields would lower the index and the absorption most for light polarised perpendicular to its layers. In our tests on four layered semiconductors, that index less the one within the layers was 0.2 to 0.6 too high, so a large birefringence may be half the real one, and a small one many times too small or of the wrong sign.", "A weaker band lies below the main absorption, and the onset at 1 per μm may be either's.", "The remaining notes are on the crystal's structure and ground state.", "The magnetic order is undecided, since the lowest states are too close to rank with confidence."]}, "run_times": {"this_property": ["HSE06 single point with band energies (15 atoms, 40 k-points, bands at 7 k-points, spin-polarised): 46 s on 16 vCPUs (AMD EPYC).", "r²SCAN+rVV10 single point with independent-particle optics, 2 runs (15 atoms, 216 k-points, spin-polarised): 62 s (1 k-point for the optics, 30 empty bands) and 3.8 min (53 empty bands) on 16 vCPUs (AMD EPYC).", "Together these used 90 vCPU-minutes."]}}